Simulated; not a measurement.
{"formula": "C18H15Cl6NO5", "space_group": "P1", "property": "refractive index and optical absorption", "method": {"name": "r²SCAN+rVV10 by independent particles, moved to HSE06's gap, without excitons, local fields, phonons or spin–orbit coupling", "program": "dft", "known_error": "In our tests on three crystals of molecules or rare-gas atoms the refractive index was 6 to 9% too high, partly because their relaxed cells are denser than the measured ones."}, "notes": ["Local fields, which are strong in a molecule or a molecular ion, would lower the index most along its bonds, and can halve the birefringence, though they hardly changed a carbonate's.", "The onsets rest on HSE06's gap, which is too narrow in such crystals, and leave out excitons, which lower a real edge and so take back much of that error, or reverse it. In our two tests, that gap lay 0.3 and 0.4 eV above the measured edge of absorption.", "Coordinates of k are in the reciprocal axes of the conventional cell.", "The remaining notes are on the crystal's structure and ground state.", "In a crystal of molecules, the gap in r²SCAN+rVV10 was typically 35 to 45% narrower than by G₀W₀ in our tests."], "values": {"refractive_index_at_long_wavelengths": 1.77, "electronic_permittivity": 3.12, "refractive_index_at_589_nm": 1.81, "refractive_index_at_589_nm_by_polarisation": {"at 13° from b": 1.58, "at 49° from a": 1.87, "at 28° from c": 1.96}, "birefringence_at_long_wavelengths": 0.332, "birefringence_at_589_nm": 0.381, "abbe_number": 24, "onset_of_direct_absorption_at_1_per_μm_eV": 4.06, "onset_above_band_gap_eV": 0.01, "onset_of_direct_absorption_at_10_per_μm_eV": 4.33, "direct_absorption_at_589_nm_per_μm": 0, "efficiency_of_an_ideal_solar_cell_0.5_μm_thick_by_direct_absorption_percent": 0.0}, "structure": {"cell": {"a": 7.177, "b": 7.045, "c": 10.805, "alpha": 99.06, "beta": 104.46, "gamma": 100.96}, "sites": [["C", "1a", 0, 0, 0], ["C", "1a", -0.0185, 0.4818, 0.5849], ["C", "1a", 0.0092, 0.4897, 0.7168], ["C", "1a", 0.0354, 0.9956, 0.8668], ["C", "1a", 0.0389, 0.0082, 0.2683], ["C", "1a", 0.0664, 0.0181, 0.4015], ["C", "1a", 0.1421, 0.5455, 0.5392], ["C", "1a", 0.1994, 0.0719, 0.2221], ["C", "1a", 0.1969, 0.5631, 0.8093], ["C", "1a", 0.2544, 0.0897, 0.4901], ["C", "1a", 0.3293, 0.6195, 0.6286], ["C", "1a", 0.3562, 0.6297, 0.7614], ["C", "1a", 0.3884, 0.1423, 0.3122], ["C", "1a", 0.3805, 0.6374, 0.1729], ["C", "1a", 0.4156, 0.1501, 0.4441], ["C", "1a", 0.408, 0.6362, 0.037], ["C", "1a", 0.5419, 0.4978, 0.018], ["C", "1a", 0.8693, 0.1423, 0.0161], ["H", "1a", 0.1018, 0.1443, 0.8595], ["H", "1a", 0.1372, 0.9023, 0.8555], ["H", "1a", 0.11, 0.4871, 0.9641], ["H", "1a", 0.2815, 0.7319, 0.1896], ["H", "1a", 0.3147, 0.4881, 0.1796], ["H", "1a", 0.4842, 0.7849, 0.0338], ["H", "1a", 0.504, 0.6909, 0.8273], ["H", "1a", 0.5218, 0.6934, 0.2485], ["H", "1a", 0.562, 0.203, 0.5128], ["H", "1a", 0.6015, 0.1674, 0.9611], ["H", "1a", 0.8096, 0.4768, 0.0752], ["H", "1a", 0.8354, 0.4266, 0.5161], ["H", "1a", 0.8965, 0.936, 0.789], ["H", "1a", 0.8909, 0.948, 0.2026], ["H", "1a", 0.9267, 0.8526, 0.0072], ["O", "1a", 0.1886, 0.0687, 0.0948], ["O", "1a", 0.4789, 0.3266, 0.9553], ["O", "1a", 0.681, 0.0615, 0.9611], ["O", "1a", 0.7295, 0.5795, 0.0805], ["O", "1a", 0.9391, 0.3179, 0.0696], ["N", "1a", 0.2177, 0.5763, 0.9403], ["Cl", "1a", 0.104, 0.5289, 0.3737], ["Cl", "1a", 0.293, 0.1073, 0.6554], ["Cl", "1a", 0.5328, 0.6997, 0.5759], ["Cl", "1a", 0.5914, 0.2195, 0.2579], ["Cl", "1a", 0.8045, 0.4085, 0.7699], ["Cl", "1a", 0.864, 0.939, 0.4551]], "relaxed_in": "r²SCAN+rVV10", "starting_structure": "a measured one from the Crystallography Open Database"}, "ground_state": {"method": "r²SCAN+rVV10", "program": "dft", "energy_above_hull_meV_per_atom": 242, "magnetic_order": "none"}, "notes_on_the_results": {"notes": ["Every transition is moved up by 0.81 eV, which makes the least direct gap 4.06 eV, as in HSE06. That is also its band gap, to within 0.02 eV.", "The transition across r²SCAN+rVV10's least direct gap, at a point near k = (−0.53, 0.34, 0.17), is weak: its Kane energy 2|p|²/m is 0.07 eV, as a mean over polarisations. The first transition at that point whose mean Kane energy is 1 eV or more lies 1.06 eV higher.", "Some polarisation reaches 1 per μm at 4.06 eV, and at 4.64 eV all of them do, a spread of 0.59 eV. The first polarisation lies at 31° from a and the last at 12° from b, 85° apart.", "Up to 11 eV, the mean ε₂, smoothed by 0.1 eV, has peaks of 3.3 at 5.2 eV, 2.8 at 5.9 eV and 1.7 at 8.1 eV."]}, "run_times": {"this_property": ["HSE06 single point with band energies (45 atoms, 12 k-points, bands at 5 k-points): 33 s on 16 vCPUs (AMD EPYC).", "r²SCAN+rVV10 single point with independent-particle optics (45 atoms, 40 k-points, 20-point k-mesh for the optics, 199 bands, k·p interpolation between the k-points): 50 s on 16 vCPUs (AMD EPYC).", "r²SCAN+rVV10 single point with independent-particle optics (45 atoms, 40 k-points, 1 k-point for the optics, 66 empty bands): 51 s on 16 vCPUs (AMD EPYC).", "Together these used 36 vCPU-minutes."]}}